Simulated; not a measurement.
{"formula": "InSbS4", "space_group": "Imma", "property": "surface energy and band edges", "of": {"face": "(1 0 1)", "terminations": ["3 S, with S at 0.12 Å beneath it as cut", "Sb, with 3 S at 1.45 Å beneath it as cut"]}, "method": {"name": "r²SCAN on a slab", "program": "dft"}, "notes": ["The cut breaks 6.2 Sb–S (2.49 to 2.56 Å) bonds per nm², for the two new faces together.", "The slab's two sides differ, so its energy and stress are their means, and any pair of numbers is in the order of the terminations.", "The slab is bare and stoichiometric. A learned potential (PET-OMat) chose its cut.", "The values leave out spin–orbit coupling."], "caution": "Some of these results are doubtful; see the notes after them.", "values": {"mean_surface_energy_J_per_m2": null, "ionisation_energy_eV": null, "electron_affinity_eV": null}, "structure": {"cell": {"a": 7.284, "b": 7.559, "c": 10.475}, "sites": [["In", "4a", 0, 0, 0], ["Sb", "4c", 0.25, 0.25, 0.25], ["S", "8h", 0, 0.0116, 0.2543], ["S", "8i", 0.249, 0.25, 0.0126]], "relaxed_in": "r²SCAN", "starting_structure": "a calculated one from the Alexandria database", "slab": {"atoms": 36, "thickness_A": 17.9, "surface_cell": {"a": 7.41, "b": 7.41, "gamma": 118.7}}}, "ground_state": {"method": "r²SCAN", "program": "dft", "energy_above_hull_meV_per_atom": 73, "magnetic_order": "none"}, "notes_on_the_results": {"notes": ["As cut, the slab seems to have an electric field inside, from a polar cut or from charge that passes between its sides, and it wasn't relaxed. Another termination of this face needn't have one. Such a field tilts a slab's levels, and makes its energy depend on its thickness. So its figures are unreliable, and none is given as a value.", "The remaining notes are on the crystal's structure and ground state.", "In r²SCAN, a gap as narrow as this crystal's is often half the real one, or less."], "on_the_method": {"known_error": "None applies, since it gives no value."}}, "run_times": {"this_property": ["The learned potential PET-OMat, first guess at the structure, which DFT may not use (12 atoms): 8 s on 4 vCPUs (Intel Xeon).", "The learned potential PET-OMat, screening and relaxations of candidate slabs, 3 runs (at most 128 atoms): from 67 s (1 face) to 9.5 min (12 faces) on 16 vCPUs, summing to 13 min.", "r²SCAN single point, 13 runs: from 11 s (24 atoms, 72 k-points) to 1.8 min (60 atoms, 48 k-points, cell with vacuum) on 16 vCPUs, summing to 6.6 min.", "r²SCAN single point, 4 runs: from 19 s (12 atoms, 96 k-points) to 52 s (36 atoms, 6 k-points, cell with vacuum) on 4 vCPUs (Intel Xeon), summing to 2.0 min.", "r²SCAN relaxation in a fixed cell, 5 runs (cell with vacuum): from 38 s (36 atoms, 9 k-points, 11 steps) to 86 s (60 atoms, 12 k-points, 6 steps) on 16 vCPUs, summing to 5.0 min.", "r²SCAN single point with band energies, 2 runs (12 k-points, cell with vacuum): 65 s (72 atoms, bands at 17 k-points) and 67 s (60 atoms, bands at 14 k-points) on 16 vCPUs (AMD EPYC).", "r²SCAN single point with band energies (12 atoms, 4×4×4 k-mesh, bands at 1 k-point): 13 s on 4 vCPUs (Intel Xeon).", "HSE06 single point (12 atoms, 4×4×4 k-mesh): 21 s on 16 vCPUs (AMD EPYC).", "HSE06 single point with band energies (12 atoms, 4×4×4 k-mesh, bands at 4 k-points): 33 s on 16 vCPUs (AMD EPYC).", "HSE06 single point, 2 runs (6 k-points, cell with vacuum): 2.0 min (36 atoms) and 3.7 min (48 atoms) on 16 vCPUs.", "Together these used 9.1 vCPU-hours.", "These runs were for 5 cuts of its faces together."]}}